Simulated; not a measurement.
{"formula": "Ni2Pd2Pt", "space_group": "Immm", "property": "plasma frequency and Fermi velocity", "method": {"name": "r²SCAN", "program": "The DFT code and BoltzTraP2 26.3.1", "known_error": "In our tests on 28 metals, its plasma frequencies missed the measured ones by 13% in the median and were mostly too high, most of all in the magnets Fe and FeSn, at 1.7 and 2.6 times the measured."}, "notes": ["BoltzTraP2 interpolated the bands from 1296 irreducible k-points. The sums over the Fermi surface are at 300 K, without spin–orbit coupling. The plasma frequency is Drude's, unscreened. All electrons are taken to have one mean free path λ, which isn't calculated. Correlations that make electrons heavier are left out.", "These are the figures of the magnetic order that is given, and can change much with that order.", "The remaining notes are on the crystal's structure and ground state.", "r²SCAN can give a metal moments that are too large, or that the real one lacks, and can choose the wrong order."], "structure": {"cell": {"a": 2.721, "b": 3.604, "c": 13.711}, "sites": [["Ni", "4i", 0, 0, 0.4032], ["Pd", "4i", 0, 0, 0.1949], ["Pt", "2a", 0, 0, 0]], "relaxed_in": "r²SCAN", "starting_structure": "a calculated one from the Alexandria database"}, "values": {"plasma_frequency_eV": 5.47, "rms_fermi_velocity_1e5_m_per_s": 3.77, "resistivity_times_mean_free_path_1e-16_ohm_m2": 8.25, "lowest_plasma_frequency_eV": 4.56, "highest_plasma_frequency_eV": 6.32, "resistivity_times_mean_free_path_along_best_axis_1e-16_ohm_m2": 6.47, "resistivity_times_mean_free_path_along_worst_axis_1e-16_ohm_m2": 11.1, "spin_polarisation_of_current_percent": 26}, "ground_state": {"method": "r²SCAN", "program": "dft", "energy_above_hull_meV_per_atom": 28, "magnetic_order": "ferromagnetic"}, "notes_on_the_results": {"notes": ["The plasma frequency is 6.32 eV along a, 5.38 along b and 4.56 along c, with a root mean square of 5.47.", "The resistivity times λ is 6.47 × 10⁻¹⁶ Ω m² along a, 8.41 along b and 11.1 along c, with a harmonic mean of 8.25.", "The mean plasma frequency is 4.33 eV for the majority spin and 3.33 eV for the minority spin, which add in squares. In these sums the two spins have 0.12 and 0.96 states per eV and atom, with root-mean-square velocities of 9.08 and 2.44 × 10⁵ m/s. With one relaxation time, the current's spin polarisation is 26%, in favour of the majority spin."]}, "run_times": {"this_property": ["r²SCAN single point with band energies, 6 runs (5 atoms, 1,280 k-points, spin-polarised): from 17 s (bands at 507 k-points) to 26 s (bands at 320 k-points) on 16 vCPUs (AMD EPYC), summing to 2.1 min.", "BoltzTraP2, band interpolation and Boltzmann transport, 3 runs (5 atoms, 18 bands): from 25 s (197 irreducible k-points) to 51 s (1,296 irreducible k-points) on 4 vCPUs (AMD EPYC), summing to 1.8 min.", "Together these used 41 vCPU-minutes."]}}